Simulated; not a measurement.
{"formula": "Bi2O3", "space_group": "Pbcn", "property": "Seebeck coefficient against doping and temperature", "of": {"carriers": "electrons"}, "method": {"name": "Boltzmann equation at a constant relaxation time, on HSE06's bands with spin–orbit coupling, as our own script fitted them to its levels and r²SCAN's", "program": "The DFT code and BoltzTraP2 26.3.1", "known_error": "In our only tests with gaps over 1 eV in r²SCAN, on three oxides and TiCoSb, whose gaps reach 2.2 eV, it fell short of all 14 measured coefficients, typically by a third. Our checks add no k-points between the lines that a note describes, so a value can occasionally be off by several times what they show, above all where many bands cross near an edge, as in a supercell."}, "notes": ["Each mass is that of one parabolic band with as many electrons and the same conductivity or Seebeck coefficient.", "The values without an axis are for grains of all orientations side by side.", "While one sign of carrier conducts, the coefficient depends on how the relaxation time changes with energy, and not on its length. The second set of values has scattering in proportion to the density of states, which in doped crystals missed measurements by more, nearly always falling short, and sometimes had the wrong sign.", "The highest power factor is sought among the dopings of 10¹⁷ to 10²¹ per cm³ that give the coefficient the carriers' own sign, and leave the Fermi level within 0.5 eV of the gap.", "Doping only moves the Fermi level in the static crystal's bands, which is crude at 10²¹ per cm³. Phonon drag and polarons are left out, and whether the crystal can be so doped or so heated isn't calculated.", "The remaining notes are on the crystal's structure and ground state.", "With spin–orbit coupling a gap in r²SCAN is usually too narrow, so it needn't be nearer the real one than the gap without."], "values": {"net_doping_per_cm3": [1e+18, 1e+19, 1e+20, 1e+21], "seebeck_coefficient_microvolt_per_K": {"300 K": [-431, -238, -81, -19], "600 K": [-520, -324, -144, -39], "900 K": [-575, -378, -190, -59]}, "seebeck_coefficient_with_scattering_by_density_of_states_microvolt_per_K": {"300 K": [-387, -197, -54, 4], "600 K": [-472, -276, -100, 8], "900 K": [-519, -322, -134, 5]}, "seebeck_coefficient_by_axis_microvolt_per_K": {"a": {"300 K": [-429, -236, -80, 9], "600 K": [-516, -320, -138, 5], "900 K": [-564, -366, -176, -7]}, "b": {"300 K": [-439, -246, -87, -35], "600 K": [-532, -336, -156, -61], "900 K": [-594, -397, -212, -82]}, "c": {"300 K": [-429, -236, -79, -28], "600 K": [-518, -322, -143, -53], "900 K": [-576, -379, -194, -76]}}, "conductivity_over_relaxation_time_1e18_per_ohm_m_s": {"300 K": [0.048, 0.48, 4.6, 31], "600 K": [0.046, 0.46, 4.4, 30], "900 K": [0.043, 0.43, 4.2, 28]}, "conductivity_over_relaxation_time_by_axis_1e18_per_ohm_m_s": {"a": {"300 K": [0.063, 0.63, 6.0, 27], "600 K": [0.06, 0.59, 5.6, 25], "900 K": [0.054, 0.54, 5.1, 23]}, "b": {"300 K": [0.027, 0.27, 2.8, 29], "600 K": [0.028, 0.28, 2.8, 28], "900 K": [0.028, 0.28, 2.8, 26]}, "c": {"300 K": [0.054, 0.54, 5.1, 37], "600 K": [0.051, 0.51, 4.9, 36], "900 K": [0.048, 0.48, 4.6, 34]}}, "fermi_level_above_the_conduction_band_bottom_eV": {"300 K": [-0.06, 0.0, 0.12, 0.46], "600 K": [-0.19, -0.06, 0.1, 0.45], "900 K": [-0.33, -0.15, 0.06, 0.43]}, "conductivity_mass_in_electron_masses": {"300 K": [0.59, 0.59, 0.61, 0.9], "600 K": [0.61, 0.61, 0.63, 0.94], "900 K": [0.65, 0.65, 0.68, 1.0]}, "seebeck_mass_in_electron_masses": {"300 K": [0.62, 0.62, 0.61, 0.63], "600 K": [0.62, 0.62, 0.62, 0.66], "900 K": [0.63, 0.63, 0.63, 0.67]}, "highest_power_factor_over_relaxation_time_1e10_W_per_m_K2_s": {"300 K": 3.4, "600 K": 9.2, "900 K": 16}, "doping_at_that_power_factor_per_cm3": {"300 K": 4e+19, "600 K": 1e+20, "900 K": 2e+20}, "seebeck_coefficient_at_that_power_factor_microvolt_per_K": {"300 K": -138, "600 K": -139, "900 K": -140}, "gap_of_these_bands_eV": 2.87}, "structure": {"cell": {"a": 12.097, "b": 5.287, "c": 5.511}, "sites": [["Bi", "8d", 0.1248, 0.2052, 0.0533], ["O", "4c", 0, 0.9538, 0.25], ["O", "8d", 0.2006, 0.1166, 0.4098]], "relaxed_in": "r²SCAN", "starting_structure": "a calculated one from the Alexandria database"}, "ground_state": {"method": "r²SCAN", "program": "dft", "energy_above_hull_meV_per_atom": 6, "magnetic_order": "none"}, "notes_on_the_results": {"notes": ["The bands are r²SCAN's, corrected by a fit to HSE06's own levels at 36 k-points. Near the edges the fit misses a point that is left out of it by about 5 meV, on average.", "The bands have a gap of 2.87 eV, against a gap of 2.29 eV in r²SCAN with spin–orbit coupling.", "The sums count the calculated bands' states within 1.2 eV of the band edges, with BoltzTraP2's limit on the Fermi function's argument (fd._FD_XMAX) set to 60. For the second set, our script finds the mean squared velocity at each energy in bins of 0.005 meV, on up to eight randomly shifted k-meshes.", "BoltzTraP2 interpolated the bands from 406 k-points that symmetry leaves distinct, and misses further points near the edges by about 2 meV. The crystal's lattice planes lie up to 12.1 Å apart, so each k-point near a band edge was put on a line of 12 across the zone, at right angles to those planes. As a check, the sums were repeated with lines of half as many, and with a Fourier series that is smoother from one line to the next, each time with other random shifts. That changes the given tables of Seebeck coefficients and conductivities by 1% or less, with a coefficient's size taken as at least 86 μV/K and at most 500.", "The remaining notes are on the crystal's structure and ground state.", "The crystal lies 6 meV per atom above another structure of this formula, a measured one (COD 1526458) in space group P2_1/c.", "Without spin–orbit coupling, a wide gap in r²SCAN of an oxide of Bi is typically within about 10% of the measured edge of absorption."]}, "run_times": {"this_property": ["r²SCAN+SOC single point with band energies, 6 runs (20 atoms, 24 k-points): from 8 s (bands at 7 k-points) to 1.8 min (bands at 81 k-points) on 16 vCPUs, summing to 4.7 min.", "Gaussian-process model of a hybrid's correction to the bands, 3 runs: 2 to 3 s each on 4 vCPUs (Intel Xeon), summing to 7 s.", "HSE06+SOC single point with band energies, 3 runs (20 atoms, 12 k-points, light settings): from 1.9 min (bands at 9 k-points) to 2.4 min (bands at 12 k-points) on 32 vCPUs (Intel Xeon), summing to 6.2 min.", "r²SCAN+SOC single point with band energies, 3 runs (20 atoms, 24 k-points, bands at 80 k-points): 55 s to 2.6 min each on 16 vCPUs (Intel Xeon), summing to 6.0 min.", "BoltzTraP2, band interpolation and Boltzmann transport, 3 runs (20 atoms, 12 bands): from 10 s (406 irreducible k-points) to 12 s (352 irreducible k-points) on 4 vCPUs (AMD EPYC), summing to 33 s.", "Together these used 6.2 vCPU-hours."]}}